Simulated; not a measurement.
{"formula": "Sc4NiGa12", "space_group": "Im-3m", "property": "relaxed structure and formation energy", "method": {"name": "r²SCAN", "program": "dft", "known_error": "On alloys and other crystals with few anions or none in our tests, it missed measured formation enthalpies by 0.05 eV per atom and volumes by 1.5% on average. Its competing phases and elements may have used any of our builds. Put on one zero, their energies agreed within 0.13 meV per atom in nine of ten, but about one magnetic run in fifty ended in another state."}, "notes": ["A learned potential took the relaxation's first steps, and DFT finished it. No distortion of lower symmetry was looked for, except any that an order of spins or orbitals brings, so the crystal may be unstable against one.", "The hull is built from a list of measured and predicted phases of these elements, in the same method. Most of those were relaxed by a learned potential and then loosely by DFT, which in a few left the potential's cell as it was.", "In our tests the cohesive energies of 22 transition metals missed by 0.4 eV per atom on average, and a compound carries its elements' errors in proportion.", "The states at the Fermi level are averaged over about 0.1 eV.", "A label such as Ga1 counts that element's sites, in the structure's order.", "The formation energy is relative to hcp Sc (ferromagnetic in r²SCAN, unlike the real metal; the moments lower that metal by about 40 meV per Sc atom), ferromagnetic fcc Ni and α-Ga.", "Our list of phases has no other structure of this formula, so none was compared."], "structure": {"cell": {"a": 8.252}, "sites": [["Sc", "8c", 0.25, 0.25, 0.25], ["Ni", "2a", 0, 0, 0], ["Ga", "12d", 0.25, 0, 0.5], ["Ga", "12e", 0.2861, 0, 0]], "relaxed_in": "r²SCAN", "before_relaxation": {"source": "a calculated one from the Alexandria database", "space_group": "Im-3m", "cell": {"a": 8.341}, "sites": [["Sc", "8c", 0.25, 0.25, 0.25], ["Ni", "2a", 0, 0, 0], ["Ga", "12d", 0.25, 0, 0.5], ["Ga", "12e", 0.2857, 0, 0]]}}, "values": {"formation_energy_eV_per_atom": -0.528, "energy_above_hull_meV_per_atom": 10, "cohesive_energy_eV_per_atom": 3.75, "band_gap_eV": 0.0, "states_at_fermi_level_per_eV_per_atom": 0.23, "unenhanced_sommerfeld_coefficient_mJ_per_K2_per_mol_of_atoms": 0.55, "density_g_per_cm3": 6.35, "volume_Å3_per_atom": 16.53, "magnetic_order": "none", "dimensions_of_bonding": 3, "is_polar": false, "nearest_neighbours_Å": {"Ni–Ga": 2.36, "Ga–Ga": 2.71, "Sc–Ga": 2.92}, "neighbours": {"Sc": "12 Ga (6 at 2.92 and 6 at 2.93 Å) [cuboctahedron]", "Ni": "6 Ga at 2.36 Å [octahedron]", "Ga1": "8 Ga (4 at 2.71 and 4 at 2.92 Å) and 4 Sc at 2.92 Å [cuboctahedron]", "Ga2": "1 Ni at 2.36 Å, 4 Ga at 2.71 Å and 4 Sc at 2.93 Å"}, "shortest_distances_of_other_pairs_Å": {"Sc–Ni": 3.57}, "lowest_mixture_of_other_formulas": [{"formula": "Sc2NiGa8", "space_group": "P4/mmm", "share_of_atoms": 0.431, "formation_energy_eV_per_atom": -0.487, "structure_is_from": "the Materials Project"}, {"formula": "ScGa3", "space_group": "Pm-3m", "share_of_atoms": 0.392, "formation_energy_eV_per_atom": -0.513, "structure_is_from": "the Materials Project"}, {"formula": "Sc3NiGa5", "space_group": "P-62m", "share_of_atoms": 0.176, "formation_energy_eV_per_atom": -0.721, "structure_is_by_analogy": true}], "energy_above_that_mixture_meV_per_atom": 10}, "notes_on_the_results": {"notes": ["The relaxed crystal is itself among the listed phases, one built by analogy with a form of Lu₄NiGa₁₂.", "No moments survive from a start with parallel spins."]}, "run_times": {"relaxation_and_ground_state": ["The learned potential PET-OMat, first guess at the structure, which DFT may not use (17 atoms): 9 s on 4 vCPUs (AMD EPYC).", "r²SCAN single point, 3 runs (17 atoms): from 8 s (5×5×5 k-mesh, light settings) to 14 s (5×5×5 k-mesh, spin-polarised, light settings) on 4 vCPUs (AMD EPYC), summing to 36 s.", "r²SCAN single point (17 atoms, 10×10×10 k-mesh): 13 s on 16 vCPUs (AMD EPYC).", "r²SCAN relaxation (17 atoms, 6×6×6 k-mesh, 5 steps): 10 s on 16 vCPUs (AMD EPYC).", "r²SCAN single point with band energies (17 atoms, 6×6×6 k-mesh, bands at 47 k-points): 11 s on 16 vCPUs (AMD EPYC).", "Together these used 12 vCPU-minutes."]}}